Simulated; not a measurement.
{"material": "CuAu(101) on HfGeO₄(112) (scheelite structure)", "family": "metal films on oxides and halides", "design": {"metal": "CuAu(101)", "substrate": "HfGeO4(112)"}, "interface": "CuAu(101) on HfGeO₄(112) (scheelite structure)", "metal_structure": "L1₀", "model": "A clean film on a clean face, at 0 K. It is strained to a common cell with at least six of its atoms to a layer, and never to a smaller one or a multiple of that, even where the two lattices match, so it usually meets the face at many different sites. The work of adhesion is the work to part them, or twice the metal's surface energy if that is less. The contact angle follows from it by the Young–Dupré equation.", "method": "r²SCAN+rVV10 with PAW at 450 eV, in the DFT code. The learned potential PET-MAD searched for the face's reconstruction and the film's placing, and DFT relaxed the lowest that it found, with the ceramic's lower half held and the film's outer layers rigid. There is no dipole correction. Each material's crystal and surface energy, and an insulator's band edges, were calculated once beforehand, and aren't among this design's timed runs.", "check_against_measurements": {"summary": "The work of adhesion was compared with published wetting, mostly read at second hand (Harding 1970, Ogino 1973, Li 1992, Gladkikh 2015, and others). Nearly all is of liquid drops, whose works were divided by 0.78, the median ratio of the liquids' measured tensions to the calculated surface energies. On 46 pairs, changes were 0.73 J/m² off, against 0.84 for predicting none, but changes of substrate alone were no better than predicting none, and Fe, Co and Ni on silica came out about 1 J/m² too low. So the least change is supported only for a change of metal. A single contact angle, fitted to all pairs, does better, at 0.60. Pairs that reacted in the laboratory were left out, though some are allowed here, such as Ti on MgO. The angle was not scored, and the height and the barrier are unchecked. Three pairs that were found later, on Y₂O₃ and BaTiO₃, were missed by 0.4 to 0.6 J/m², and leave those figures nearly as they are. Only 16 of the listed crystals were compared, so the rest are unchecked, as are films of Sb, Bi and compounds.", "properties": {"work of adhesion": {"bar": "missed, with an error in a change of 0.73 J/m² where at most 0.45 was allowed, and 73% of signs right where 80% were needed", "least_change_taken_as_resolved": "0.8 J/m²"}}, "failed": {"a work of adhesion's change between two substrates": "an error in a change of 0.68 J/m², against a bar of 0.45 and 0.60 for predicting no change"}}, "warnings": ["The film is perfectly ordered, and none of its elements is let gather at a face. Its contact angle is only formal."], "work_of_adhesion_J_per_m2": 1.2, "work_to_part_J_per_m2": 1.2, "work_to_part_before_sides_relax_J_per_m2": 1.94, "work_to_part_by_PET_MAD_J_per_m2": 0.72, "given_back_as_sides_relax_J_per_m2": {"film": 0.2, "ceramic": 0.54}, "contact_angle_degrees": 98, "metal_surface_energy_J_per_m2": 1.41, "ceramic_surface_energy_mean_of_both_faces_J_per_m2": 1.83, "first_layer_above_highest_ceramic_atom_angstrom": 1.8, "first_layer_to_nearest_ceramic_atom": {"Au–O": {"least_angstrom": 2.38, "mean_angstrom": 2.7, "film_atoms": 10, "film_atoms_near_the_least": 5, "near_means_within_angstrom": 0.35}, "Au–Ge": {"least_angstrom": 2.57, "mean_angstrom": 3.51, "film_atoms": 10, "film_atoms_near_the_least": 2, "near_means_within_angstrom": 0.35}, "Au–Hf": {"least_angstrom": 3.26, "mean_angstrom": 3.73, "film_atoms": 10, "film_atoms_near_the_least": 4, "near_means_within_angstrom": 0.35}, "Cu–O": {"least_angstrom": 1.88, "mean_angstrom": 2.38, "film_atoms": 10, "film_atoms_near_the_least": 6, "near_means_within_angstrom": 0.35}, "Cu–Ge": {"least_angstrom": 2.41, "mean_angstrom": 3.3, "film_atoms": 10, "film_atoms_near_the_least": 2, "near_means_within_angstrom": 0.35}, "Cu–Hf": {"least_angstrom": 3.2, "mean_angstrom": 3.46, "film_atoms": 10, "film_atoms_near_the_least": 8, "near_means_within_angstrom": 0.35}}, "in_the_top_angstrom_of_a_cell_of_the_bare_face": "5 O", "area_angstrom2": 128.7, "film_principal_strains": [0.0355, -0.0371], "angle_as_laid_between_film_shortest_in_plane_bond_and_face_shortest_repeat_degrees": 32.0, "k_mesh": [3, 2, 1], "electron_barrier_with_HSE06_edges_eV": 3.08, "ceramic_HSE06_gap_on_its_mesh_eV": 6.27, "barrier_range_over_the_middle_atoms_eV": 0.81, "barrier_definition": "The bulk's HSE06 conduction edge, lined up on the electrostatic potential at the slab's middle atoms, less the slab's r²SCAN+rVV10 Fermi level. The range is the span of those atoms' line-ups. That span is between single sites of a thin, relaxed slab, and isn't the mean's error. In 173 test designs the innermost atoms alone moved the mean by at most about 0.25 eV.", "bulk_HSE06_and_r2SCAN_edges_seconds_on_16_CPUs": 67, "crystals": ["HfGeO₄ is indexed in I41/a, with a = 4.846 Å, c = 10.479 Å, as DFT relaxed it. It started from the Crystallography Open Database's entry 1001684, which PET-MAD relaxed first.", "CuAu is indexed in P4/mmm, with a = 2.845 Å, c = 3.533 Å, as DFT relaxed it. It started from the Crystallography Open Database's entry 9004223, which PET-MAD relaxed first."], "structure_relaxed_by_PET_MAD": {"cell_angstrom": [[-6.853, 6.26, 0.0], [-6.853, -12.521, 0.0], [0.0, 0.0, 27.564]], "elements": ["O", "O", "O", "O", "O", "O", "O", "O", "O", "O", "O", "O", "Ge", "Ge", "Ge", "Ge", "Ge", "Ge", "Hf", "Hf", "Hf", "Hf", "Hf", "Hf", "O", "O", "O", "O", "O", "O", "O", "O", "O", "O", "O", "O", "O", "O", "O", "O", "O", "O", "O", "O", "O", "O", "O", "O", "Ge", "Ge", "Ge", "Hf", "Hf", "Hf", "Hf", "Hf", "Hf", "Ge", "Ge", "Ge", "O", "O", "O", "O", "O", "O", "O", "O", "O", "O", "O", "O", "O", "O", "O", "O", "O", "O", "O", "O", "O", "O", "O", "O", "Ge", "Ge", "Ge", "Hf", "Hf", "Hf", "Ge", "Ge", "Ge", "Hf", "Hf", "Hf", "O", "O", "O", "O", "O", "O", "O", "O", "O", "O", "O", "O", "Cu", "Cu", "Cu", "Cu", "Cu", "Cu", "Cu", "Cu", "Cu", "Cu", "Au", "Au", "Au", "Au", "Au", "Au", "Au", "Au", "Au", "Au", "Cu", "Cu", "Cu", "Cu", "Cu", "Cu", "Cu", "Cu", "Cu", "Cu", "Au", "Au", "Au", "Au", "Au", "Au", "Au", "Au", "Au", "Au", "Cu", "Cu", "Cu", "Cu", "Cu", "Cu", "Cu", "Cu", "Cu", "Cu", "Au", "Au", "Au", "Au", "Au", "Au", "Au", "Au", "Au", "Au", "Cu", "Cu", "Cu", "Cu", "Cu", "Cu", "Cu", "Cu", "Cu", "Cu", "Au", "Au", "Au", "Au", "Au", "Au", "Au", "Au", "Au", "Au"], "positions_angstrom": [[-11.33, -5.228, 5.5], [-4.477, 1.032, 5.5], [-4.477, -5.228, 5.5], [-8.495, -5.016, 5.956], [-1.642, 1.244, 5.956], [-8.495, 1.244, 5.956], [-6.986, -0.985, 5.787], [-6.986, -7.245, 5.787], [-6.986, 5.276, 5.787], [-10.04, -1.47, 6.148], [-10.04, -7.73, 6.148], [-3.188, -1.47, 6.148], [-8.503, -0.558, 6.524], [-8.503, -6.818, 6.524], [-1.65, -0.558, 6.524], [-7.024, -3.904, 6.681], [-7.024, -10.164, 6.681], [-7.024, 2.356, 6.681], [-5.12, -6.795, 6.543], [-11.973, -6.795, 6.543], [-5.12, -0.535, 6.543], [-10.375, -3.851, 6.601], [-3.523, 2.41, 6.601], [-3.523, -3.851, 6.601], [-5.503, -9.225, 6.473], [-5.503, 3.296, 6.473], [-5.503, -2.965, 6.473], [-8.393, -3.063, 7.36], [-8.393, -9.323, 7.36], [-8.393, 3.198, 7.36], [-6.332, -11.527, 7.523], [-6.332, 0.994, 7.523], [-6.332, -5.266, 7.523], [-10.524, -5.554, 7.761], [-3.671, 0.706, 7.761], [-3.671, -5.554, 7.761], [-8.248, -0.677, 8.318], [-8.248, -6.937, 8.318], [-1.395, -0.677, 8.318], [-5.445, -7.221, 8.663], [-12.298, -7.221, 8.663], [-5.445, -0.961, 8.663], [-10.545, -3.055, 8.645], [-3.692, 3.206, 8.645], [-3.692, -3.055, 8.645], [-6.65, -9.656, 9.286], [-6.65, 2.865, 9.286], [-6.65, -3.396, 9.286], [-5.14, -8.756, 9.482], [-5.14, 3.764, 9.482], [-5.14, -2.496, 9.482], [-8.566, -2.496, 9.482], [-8.566, -8.756, 9.482], [-1.713, -2.496, 9.482], [-6.853, -5.626, 9.482], [-6.853, -11.886, 9.482], [-6.853, 0.634, 9.482], [-10.279, -5.626, 9.482], [-3.426, 0.634, 9.482], [-3.426, -5.626, 9.482], [-8.768, -4.707, 9.662], [-1.912, 1.553, 9.659], [-8.767, 1.553, 9.663], [-11.77, -5.089, 10.292], [-4.912, 1.162, 10.292], [-4.906, -5.096, 10.305], [-9.937, -0.917, 10.272], [-9.947, -7.178, 10.27], [-3.083, -0.921, 10.273], [-7.138, -1.164, 10.64], [-7.178, -7.39, 10.644], [-7.16, 5.12, 10.638], [-4.823, -8.831, 11.195], [-4.807, 3.673, 11.191], [-4.801, -2.584, 11.209], [-8.974, -2.885, 11.552], [-8.951, -9.134, 11.542], [-2.063, -2.881, 11.556], [-7.057, -4.923, 11.671], [-7.062, -11.235, 11.714], [-7.051, 1.271, 11.693], [-10.082, -5.283, 12.325], [-3.167, 0.945, 12.314], [-3.192, -5.304, 12.384], [-8.538, -4.327, 12.582], [-8.484, -10.533, 12.618], [-8.462, 1.953, 12.64], [-10.215, -1.273, 12.315], [-10.234, -7.55, 12.306], [-3.318, -1.271, 12.32], [-6.79, -1.283, 12.388], [-6.834, -7.527, 12.384], [-6.787, 4.957, 12.367], [-11.984, -4.306, 12.301], [-5.091, 1.904, 12.294], [-5.096, -4.34, 12.318], [-5.338, -6.595, 12.737], [-12.156, -6.62, 12.742], [-5.287, -0.35, 12.77], [-8.332, -0.862, 13.15], [-8.369, -7.056, 13.186], [-1.411, -0.86, 13.258], [-6.658, -9.163, 13.056], [-6.544, 3.338, 13.051], [-6.465, -2.86, 13.184], [-10.898, -2.806, 13.519], [-3.9, 3.355, 13.469], [-3.813, -2.886, 13.51], [-7.711, 5.633, 15.249], [-17.321, -2.668, 15.329], [-9.213, 3.04, 14.866], [-11.831, 7.503, 15.516], [-10.263, 0.6, 15.372], [-13.018, 5.177, 15.497], [-11.443, -2.031, 15.269], [-14.395, 2.409, 14.7], [-12.959, -4.477, 15.435], [-15.462, -0.05, 15.06], [-10.349, 5.392, 15.57], [-13.171, 9.719, 15.459], [-11.807, 2.8, 15.565], [-14.529, 7.304, 15.205], [-12.843, 0.239, 15.456], [-15.624, 4.623, 15.53], [-14.154, -2.248, 15.541], [-16.947, 1.98, 15.464], [-15.617, -4.589, 15.166], [-18.5, -0.363, 15.437], [-9.342, 6.532, 17.599], [-19.021, -1.728, 17.624], [-10.836, 3.943, 17.695], [-13.552, 8.321, 17.603], [-12.201, 1.45, 17.693], [-14.852, 5.915, 17.602], [-13.532, -1.036, 17.694], [-16.31, 3.319, 17.665], [-14.91, -3.596, 17.629], [-17.676, 0.788, 17.655], [-8.122, 4.251, 17.521], [-10.721, 8.656, 17.621], [-9.417, 1.788, 17.577], [-12.136, 6.155, 17.723], [-10.78, -0.742, 17.577], [-13.618, 3.618, 17.568], [-12.135, -3.248, 17.608], [-14.931, 1.116, 17.479], [-13.547, -5.809, 17.596], [-16.259, -1.372, 17.431], [-7.032, 5.33, 19.848], [-16.625, -2.808, 19.848], [-8.402, 2.826, 19.848], [-11.143, 7.208, 19.848], [-9.773, 0.322, 19.848], [-12.514, 4.704, 19.848], [-11.143, -2.182, 19.848], [-13.884, 2.2, 19.848], [-12.514, -4.686, 19.848], [-15.255, -0.304, 19.848], [-9.773, 5.017, 19.848], [-12.514, 9.4, 19.848], [-11.143, 2.513, 19.848], [-13.884, 6.895, 19.848], [-12.514, 0.009, 19.848], [-15.255, 4.391, 19.848], [-13.884, -2.495, 19.848], [-16.625, 1.887, 19.848], [-15.255, -4.999, 19.848], [-17.996, -0.617, 19.848], [-8.649, 6.069, 22.064], [-18.243, -2.069, 22.064], [-10.02, 3.565, 22.064], [-12.761, 7.947, 22.064], [-11.39, 1.061, 22.064], [-14.131, 5.443, 22.064], [-12.761, -1.443, 22.064], [-15.502, 2.939, 22.064], [-14.131, -3.947, 22.064], [-16.872, 0.435, 22.064], [-7.279, 3.878, 22.064], [-10.02, 8.26, 22.064], [-8.649, 1.374, 22.064], [-11.39, 5.756, 22.064], [-10.02, -1.13, 22.064], [-12.761, 3.252, 22.064], [-11.39, -3.634, 22.064], [-14.131, 0.748, 22.064], [-12.761, -6.138, 22.064], [-15.502, -1.756, 22.064]]}, "structure_relaxed_by_DFT": {"cell_angstrom": [[-6.853, 6.26, 0.0], [-6.853, -12.521, 0.0], [0.0, 0.0, 27.564]], "elements": ["O", "O", "O", "O", "O", "O", "O", "O", "O", "O", "O", "O", "Ge", "Ge", "Ge", "Ge", "Ge", "Ge", "Hf", "Hf", "Hf", "Hf", "Hf", "Hf", "O", "O", "O", "O", "O", "O", "O", "O", "O", "O", "O", "O", "O", "O", "O", "O", "O", "O", "O", "O", "O", "O", "O", "O", "Ge", "Ge", "Ge", "Hf", "Hf", "Hf", "Hf", "Hf", "Hf", "Ge", "Ge", "Ge", "O", "O", "O", "O", "O", "O", "O", "O", "O", "O", "O", "O", "O", "O", "O", "O", "O", "O", "O", "O", "O", "O", "O", "O", "Ge", "Ge", "Ge", "Hf", "Hf", "Hf", "Ge", "Ge", "Ge", "Hf", "Hf", "Hf", "O", "O", "O", "O", "O", "O", "O", "O", "O", "O", "O", "O", "Cu", "Cu", "Cu", "Cu", "Cu", "Cu", "Cu", "Cu", "Cu", "Cu", "Au", "Au", "Au", "Au", "Au", "Au", "Au", "Au", "Au", "Au", "Cu", "Cu", "Cu", "Cu", "Cu", "Cu", "Cu", "Cu", "Cu", "Cu", "Au", "Au", "Au", "Au", "Au", "Au", "Au", "Au", "Au", "Au", "Cu", "Cu", "Cu", "Cu", "Cu", "Cu", "Cu", "Cu", "Cu", "Cu", "Au", "Au", "Au", "Au", "Au", "Au", "Au", "Au", "Au", "Au", "Cu", "Cu", "Cu", "Cu", "Cu", "Cu", "Cu", "Cu", "Cu", "Cu", "Au", "Au", "Au", "Au", "Au", "Au", "Au", "Au", "Au", "Au"], "positions_angstrom": [[-11.33, -5.228, 5.5], [-4.477, 1.032, 5.5], [-4.477, -5.228, 5.5], [-8.495, -5.016, 5.956], [-1.642, 1.244, 5.956], [-8.495, 1.244, 5.956], [-6.986, -0.985, 5.787], [-6.986, -7.245, 5.787], [-6.986, 5.276, 5.787], [-10.04, -1.47, 6.148], [-10.04, -7.73, 6.148], [-3.188, -1.47, 6.148], [-8.503, -0.558, 6.524], [-8.503, -6.818, 6.524], [-1.65, -0.558, 6.524], [-7.024, -3.904, 6.681], [-7.024, -10.164, 6.681], [-7.024, 2.356, 6.681], [-5.12, -6.795, 6.543], [-11.973, -6.795, 6.543], [-5.12, -0.535, 6.543], [-10.375, -3.851, 6.601], [-3.523, 2.41, 6.601], [-3.523, -3.851, 6.601], [-5.503, -9.225, 6.473], [-5.503, 3.296, 6.473], [-5.503, -2.965, 6.473], [-8.393, -3.063, 7.36], [-8.393, -9.323, 7.36], [-8.393, 3.198, 7.36], [-6.332, -11.527, 7.523], [-6.332, 0.994, 7.523], [-6.332, -5.266, 7.523], [-10.524, -5.554, 7.761], [-3.671, 0.706, 7.761], [-3.671, -5.554, 7.761], [-8.248, -0.677, 8.318], [-8.248, -6.937, 8.318], [-1.395, -0.677, 8.318], [-5.445, -7.221, 8.663], [-12.298, -7.221, 8.663], [-5.445, -0.961, 8.663], [-10.545, -3.055, 8.645], [-3.692, 3.206, 8.645], [-3.692, -3.055, 8.645], [-6.65, -9.656, 9.286], [-6.65, 2.865, 9.286], [-6.65, -3.396, 9.286], [-5.14, -8.756, 9.482], [-5.14, 3.764, 9.482], [-5.14, -2.496, 9.482], [-8.566, -2.496, 9.482], [-8.566, -8.756, 9.482], [-1.713, -2.496, 9.482], [-6.853, -5.626, 9.482], [-6.853, -11.886, 9.482], [-6.853, 0.634, 9.482], [-10.279, -5.626, 9.482], [-3.426, 0.634, 9.482], [-3.426, -5.626, 9.482], [-8.767, -4.709, 9.64], [-1.912, 1.553, 9.638], [-8.768, 1.551, 9.648], [-11.771, -5.08, 10.268], [-4.913, 1.17, 10.273], [-4.904, -5.084, 10.285], [-9.944, -0.917, 10.26], [-9.95, -7.182, 10.253], [-3.088, -0.922, 10.259], [-7.135, -1.165, 10.624], [-7.173, -7.394, 10.63], [-7.154, 5.115, 10.618], [-4.824, -8.835, 11.186], [-4.802, 3.674, 11.178], [-4.797, -2.58, 11.196], [-8.983, -2.888, 11.527], [-8.947, -9.134, 11.531], [-2.073, -2.878, 11.532], [-7.056, -4.914, 11.657], [-7.065, -11.228, 11.691], [-7.052, 1.28, 11.674], [-10.083, -5.281, 12.278], [-3.173, 0.948, 12.269], [-3.204, -5.306, 12.374], [-8.538, -4.324, 12.577], [-8.49, -10.538, 12.623], [-8.462, 1.958, 12.631], [-10.223, -1.272, 12.302], [-10.237, -7.54, 12.291], [-3.327, -1.258, 12.312], [-6.798, -1.286, 12.372], [-6.839, -7.539, 12.372], [-6.789, 4.96, 12.348], [-11.985, -4.312, 12.292], [-5.089, 1.909, 12.291], [-5.099, -4.333, 12.309], [-5.344, -6.604, 12.694], [-12.16, -6.616, 12.697], [-5.298, -0.352, 12.743], [-8.347, -0.874, 13.116], [-8.375, -7.047, 13.152], [-1.415, -0.855, 13.22], [-6.664, -9.167, 13.057], [-6.544, 3.346, 13.034], [-6.463, -2.853, 13.156], [-10.908, -2.819, 13.486], [-3.907, 3.357, 13.428], [-3.825, -2.884, 13.478], [-7.681, 5.684, 15.172], [-17.348, -2.602, 15.27], [-9.183, 3.024, 14.81], [-11.785, 7.53, 15.425], [-10.266, 0.618, 15.273], [-12.962, 5.194, 15.36], [-11.442, -1.942, 15.186], [-14.431, 2.416, 14.736], [-13.011, -4.418, 15.35], [-15.5, 0.014, 14.988], [-10.311, 5.396, 15.547], [-13.161, 9.755, 15.394], [-11.778, 2.822, 15.51], [-14.48, 7.317, 15.24], [-12.861, 0.286, 15.411], [-15.619, 4.691, 15.475], [-14.184, -2.177, 15.506], [-17.015, 2.051, 15.44], [-15.673, -4.562, 15.158], [-18.526, -0.303, 15.388], [-9.371, 6.614, 17.557], [-19.091, -1.682, 17.578], [-10.902, 3.985, 17.659], [-13.59, 8.391, 17.568], [-12.273, 1.512, 17.648], [-14.91, 5.964, 17.584], [-13.614, -0.965, 17.66], [-16.353, 3.389, 17.616], [-14.969, -3.534, 17.581], [-17.737, 0.858, 17.616], [-8.172, 4.308, 17.407], [-10.773, 8.717, 17.545], [-9.462, 1.843, 17.485], [-12.179, 6.199, 17.611], [-10.822, -0.678, 17.481], [-13.662, 3.678, 17.431], [-12.179, -3.172, 17.506], [-14.984, 1.184, 17.372], [-13.575, -5.755, 17.51], [-16.321, -1.304, 17.328], [-6.96, 5.324, 19.758], [-16.554, -2.815, 19.758], [-8.33, 2.819, 19.758], [-11.072, 7.202, 19.758], [-9.701, 0.315, 19.758], [-12.442, 4.698, 19.758], [-11.072, -2.189, 19.758], [-13.813, 2.193, 19.758], [-12.442, -4.693, 19.758], [-15.183, -0.311, 19.758], [-9.701, 5.01, 19.758], [-12.442, 9.393, 19.758], [-11.072, 2.506, 19.758], [-13.813, 6.889, 19.758], [-12.442, 0.002, 19.758], [-15.183, 4.384, 19.758], [-13.813, -2.502, 19.758], [-16.554, 1.88, 19.758], [-15.183, -5.006, 19.758], [-17.924, -0.624, 19.758], [-8.578, 6.062, 21.974], [-18.171, -2.076, 21.974], [-9.948, 3.558, 21.974], [-12.689, 7.94, 21.974], [-11.319, 1.054, 21.974], [-14.06, 5.436, 21.974], [-12.689, -1.45, 21.974], [-15.43, 2.932, 21.974], [-14.06, -3.954, 21.974], [-16.801, 0.428, 21.974], [-7.207, 3.871, 21.974], [-9.948, 8.254, 21.974], [-8.578, 1.367, 21.974], [-11.319, 5.749, 21.974], [-9.948, -1.137, 21.974], [-12.689, 3.245, 21.974], [-11.319, -3.641, 21.974], [-14.06, 0.741, 21.974], [-12.689, -6.145, 21.974], [-15.43, -1.763, 21.974]]}, "run_times": ["search of a film's placings with PET-MAD (188 atoms): 176 s on 16 vCPUs (AMD EPYC).", "r²SCAN+rVV10 relaxation of a slab, 5 runs (80 to 188 atoms): 128 to 1,537 s each on 16 vCPUs (AMD EPYC, Intel Xeon).", "r²SCAN+rVV10 levels of a slab (188 atoms): 287 s on 16 vCPUs (AMD EPYC)."]}